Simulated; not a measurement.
{"formula": "KCaCoH6", "space_group": "F-43m", "property": "band gap", "method": {"name": "HSE06, without phonons or spin–orbit coupling, but for the values that name the coupling", "program": "dft", "known_error": "In our tests on eight compounds of Cr, Fe, Co or Ni without moments, HSE06's gap was always wider than the measured one, by 0.5 to 2.3 eV, about as much as it lay above plain r²SCAN's."}, "notes": ["If this gap lies between the filled and the empty d levels of Co, HSE06 may overstate it, since in pyrite it sets such levels over 1 eV farther apart than GW does (Zhang and Jiang, 2021, Front. Chem. 9, 747972)."], "structure": {"cell": {"a": 7.309}, "sites": [["K", "4a", 0, 0, 0], ["Ca", "4b", 0.5, 0.5, 0.5], ["Co", "4c", 0.25, 0.25, 0.25], ["H", "24g", 0.039, 0.25, 0.25]], "relaxed_in": "r²SCAN", "starting_structure": "a calculated one, made by putting other elements into a structure from the Materials Project or the Crystallography Open Database and relaxing it with the learned potential PET-OMat"}, "values": {"band_gap_eV": 4.37, "gap_type": "indirect, but nearly direct", "valence_top_at": "W", "conduction_bottom_at": "X", "least_direct_gap_eV": 4.38, "least_direct_gap_at": "X", "band_gap_with_spin_orbit_eV": 4.32}, "ground_state": {"method": "r²SCAN", "program": "dft", "energy_above_hull_meV_per_atom": 0, "band_gap_eV": 2.42, "magnetic_order": "none"}, "notes_on_the_results": {"notes": ["The gap with spin–orbit coupling is HSE06's, less the 0.05 eV that the coupling takes from the gap in r²SCAN on this structure."]}, "run_times": {"this_property": ["HSE06 single point with band energies (9 atoms, 5×5×5 k-mesh, bands at 3 k-points): 7 s on 16 vCPUs (AMD EPYC).", "r²SCAN+SOC single point with band energies (9 atoms, 5×5×5 k-mesh, with a search for the band edges over many further k-points): 5 s on 16 vCPUs (AMD EPYC).", "Together these used 3.2 vCPU-minutes.", "Of these, the runs added for a study of the band edges with spin–orbit coupling (methods run: r²SCAN+SOC) used 80 vCPU-seconds.", "A calculation may also rest on runs that weren't added for it."]}}